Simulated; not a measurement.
{"formula": "NiZrF6", "space_group": "R-3", "property": "lattice thermal conductivity", "of": {"temperature_K": 300}, "method": {"name": "the phonons' Boltzmann equation with three-phonon, four-phonon and isotope scattering but none by spins, and wave-like tunnelling between branches, on forces from r²SCAN+U", "program": "The DFT code, phono3py 4.13 and FourPhonon 1.3, with our own scripts for the force constants", "known_error": "In our test of r²SCAN near 300 K on 44 crystals that are bonded in three dimensions, it lay typically 13% above single crystals' measured values and 50% above polycrystals', and one in ten was off by a factor of 2. None of those was a metal or a magnet, or held hydrogen."}, "notes": ["The crystal is taken as perfectly ordered, and any mixing of its elements on one kind of site, as in a solid solution, would usually lower the conductivity, and greatly if their masses differ widely.", "The conductivity is a mean over directions, for the perfect lattice as it is at 0 K, whether or not that survives to this temperature.", "The force constants were fitted to the forces in 84 randomly displaced supercells, with Born charges found by perturbation theory with PBEsol+U, on the crystal as relaxed in that, with a U of 6.2 eV on Ni.", "The strongest bonds set the cubic forces' share, which says little of a loosely held atom.", "The carriers' medians are weighted by the heat that each mode carries, and that of the free path needn't be the product of the other two. These medians follow whichever modes still carry the heat, so more scattering can raise them.", "Branches are counted from the lowest at each wavevector.", "The phonons' mesh has 1,089 wavevectors, and a listed mode's share of the heat is that of all its equivalent wavevectors together. The modes nearest Γ also stand for the longer waves that the mesh misses, so their shares, and those of the lowest frequencies, depend on the mesh. The four-phonon rates are sampled at random, so the lifetime and share of a mode that is scattered mostly that way can be far off.", "Tunnelling between branches is in the conductivity, and is left out of the shares of the heat and of the medians.", "The heat capacity and the diffusivity too are the vibrations' alone.", "Wavevectors q are in the reciprocal axes of the conventional cell.", "The remaining notes are on the crystal's structure and ground state.", "In our tests on five chlorides and bromides, the gap in r²SCAN with a U was up to 1.5 eV too narrow. We have tested no fluoride, whose gap may be several eV too narrow.", "r²SCAN+U can choose the wrong magnetic order, or give one to a crystal that really has none."], "values": {"conductivity_W_per_m_K": 3.9, "conductivity_by_axis_W_per_m_K": {"a": 3.4, "b": 3.4, "c": 5.0}, "isotopically_pure_conductivity_W_per_m_K": 3.9, "conductivity_in_100_nm_grains_W_per_m_K": 3.3, "conductivity_by_axis_within_one_100_nm_grain_W_per_m_K": {"a": 3.0, "b": 3.0, "c": 4.1}, "frequency_below_which_heat_is_carried_in_100_nm_grains_cm-1": {"50%": 72, "90%": 212}, "percent_of_heat_by_the_lowest_three_branches_in_100_nm_grains": 73, "lattice_thermal_diffusivity_mm2_per_s": 1.6, "isochoric_heat_capacity_MJ_per_m3_K": 2.42, "heat_carriers": {"median_free_path_nm": 10, "median_speed_km_per_s": 2.5, "median_lifetime_ps": 3.8, "percent_of_heat_capacity_that_carries_half_the_heat": 3.2}, "frequency_below_which_heat_is_carried_cm-1": {"50%": 67, "90%": 197}, "percent_of_heat_by_frequency_cm-1": {"0 to 25": 10, "25 to 50": 25, "50 to 75": 24, "75 to 100": 17, "100 to 125": 5, "125 to 150": 4, "150 to 175": 3, "175 to 200": 3, "200 to 225": 2, "225 to 250": 2, "over 250": 5}, "percent_of_heat_by_branch": {"1": 32, "2": 28, "3": 17, "4": 2, "5": 2, "6": 2, "7 to 24": 17}, "modes_that_carry_the_most_heat": [{"branch": 2, "at": "q = (1/11, 0, 0)", "equivalent_wavevectors": 6, "frequency_cm-1": 19, "speed_km_per_s": 3.3, "lifetime_ps": 29, "percent_of_heat": 3.0}, {"branch": 2, "at": "q = (0, 1/11, 1/3)", "equivalent_wavevectors": 6, "frequency_cm-1": 26, "speed_km_per_s": 3.1, "lifetime_ps": 29, "percent_of_heat": 2.8}, {"branch": 1, "at": "q = (1/11, 0, 0)", "equivalent_wavevectors": 6, "frequency_cm-1": 15, "speed_km_per_s": 3.0, "lifetime_ps": 29, "percent_of_heat": 2.4}, {"branch": 3, "at": "q = (1/11, 0, 0)", "equivalent_wavevectors": 6, "frequency_cm-1": 25, "speed_km_per_s": 4.3, "lifetime_ps": 13, "percent_of_heat": 2.2}, {"branch": 3, "at": "q = (0, 0, 1/3)", "equivalent_wavevectors": 2, "frequency_cm-1": 34, "speed_km_per_s": 4.1, "lifetime_ps": 21, "percent_of_heat": 1.6}, {"branch": 1, "at": "q = (0, 1/11, 1/3)", "equivalent_wavevectors": 6, "frequency_cm-1": 22, "speed_km_per_s": 2.4, "lifetime_ps": 24, "percent_of_heat": 1.3}, {"branch": 1, "at": "q = (1/11, 0, 1/3)", "equivalent_wavevectors": 6, "frequency_cm-1": 20, "speed_km_per_s": 2.0, "lifetime_ps": 32, "percent_of_heat": 1.2}, {"branch": 2, "at": "q = (2/11, −1/11, 1/3)", "equivalent_wavevectors": 6, "frequency_cm-1": 37, "speed_km_per_s": 3.6, "lifetime_ps": 12, "percent_of_heat": 1.1}], "heat_capacity_weighted_anharmonic_linewidth_percent_of_frequency": 3.4, "cubic_forces_at_classical_thermal_displacements_percent_of_harmonic": 20, "four_phonon_percent_of_heat_carrying_phonons_scattering": 17, "tunnelling_percent_of_conductivity": 10}, "structure": {"cell": {"a": 5.345, "c": 13.961}, "sites": [["Ni", "3a", 0, 0, 0], ["Zr", "3b", 0, 0, 0.5], ["F", "18f", 0.0022, 0.4003, 0.7499]], "relaxed_in": "r²SCAN+U (U = 2.4 eV on Ni)", "starting_structure": "a guess, made by putting other elements into another crystal's structure, and relaxing or resizing it with learned potentials"}, "ground_state": {"method": "r²SCAN+U", "program": "dft", "energy_above_hull_meV_per_atom": 19, "magnetic_order": "antiferromagnetic"}, "notes_on_the_results": {"notes": ["The forces are those of the antiferromagnetic state that was calculated, at 0 K. Its spins then have less symmetry than the crystal, so the fit averages the force constants over their domains, and misses the harmonic forces by 0.2%. Heat that the spins carry is left out, and so is their scattering of phonons. That scattering would lower the lattice's part, above all where the spins are disordered. In our test at 300 K, MnF₂, MnO and MnTe, and NiO and Fe₂O₃ with a U, came out at 0.7 to 1.4 times their measured conductivities, but Cr₂O₃ at 3.4 times.", "The conductivity would be 20% higher without four-phonon scattering, and 2% lower in the relaxation-time approximation.", "Our own correction for the longest sound waves, which phono3py's mesh samples poorly, gives 7% of the conductivity.", "The grains' walls are taken to scatter every phonon. The conductivity in grains includes 0.38 W/(m K) of tunnelling, which was calculated again with the walls' scattering added to the modes' widths. The values by axis within one grain include tunnelling.", "Tunnelling isn't calculated again for the mean values without four-phonon scattering and with one isotope of each element, but is held at 0.38 W/(m K).", "By the fitted force constants, the lowest optical mode at Γ is 94 cm⁻¹, with 100% of its kinetic energy on F; and the lowest mode of the waves that double the cell, at q = (0, 1/2, 1), is 59 cm⁻¹, with 38% of its kinetic energy on F, 35% on Zr and 26% on Ni. A mode can be low because its atoms are heavy, so these shares needn't show which atom is held most loosely.", "A separate calculation of its harmonic spectrum, by frozen waves, found no imaginary mode at its own wavevectors."]}, "run_times": {"this_property": ["Drawing of randomly displaced supercells: 2 s on 4 vCPUs (AMD EPYC).", "r²SCAN+U single point, 88 runs (spin-polarised): from 10 s (48 atoms, 6 k-points) to 45 s (80 atoms, 4 k-points) on 16 vCPUs, summing to 35 min.", "PBEsol+U single point (16 atoms, 48 k-points, spin-polarised): 15 s on 4 vCPUs (AMD EPYC).", "PBEsol+U single point (16 atoms, 168 k-points, spin-polarised): 20 s on 16 vCPUs (AMD EPYC).", "PBEsol+U relaxation (16 atoms, 48 k-points, spin-polarised, 10 steps): 23 s on 16 vCPUs (AMD EPYC).", "PBEsol+U single point with band energies, 2 runs (16 atoms, 168 k-points, spin-polarised): 26 s (bands at 91 k-points) and 33 s (bands at 156 k-points) on 16 vCPUs (AMD EPYC).", "PBEsol+U DFPT permittivity and Born charges with their ground state (16 atoms, 32 k-points, further k-points of its own for the field's response, spin-polarised): 40 s on 16 vCPUs (AMD EPYC).", "phono3py and FourPhonon, phonon Boltzmann transport with three-phonon scattering and randomly sampled four-phonon processes, after a fit of force constants to given forces (8 atoms, 1,089 three-phonon q-points): 2.8 min on 16 vCPUs (Intel Xeon).", "Together these used 11 vCPU-hours."]}}